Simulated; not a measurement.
{"formula": "GeMoO4", "space_group": "I4_1md", "property": "surface energy and work function", "of": {"face": "(1 1 0)", "termination": "half a plane of O, with half a plane of O at 0.51 Å and GeMo at 1.39 Å beneath it as cut"}, "method": {"name": "r²SCAN on a slab", "program": "dft", "known_error": "In our r²SCAN tests on four faces of Fe and Ni, work functions were 0.25 to 1.0 eV too low, and Fe's mean surface energy matched measurement; other magnets' are untested."}, "notes": ["The slab was started in the crystal's magnetic order, and no other was tried at the face.", "The surface stress is rough: in our test on one face of a metal, it went from 0.8 to 1.9 N/m with the mesh and the thickness.", "The moments are sizes, for each element's outermost atoms, however deep those lie. Each is within a sphere whose radius is about 0.4 of its atom's shortest bond, so a change in that bond at the face changes the value by that alone.", "The cut isn't flat, but goes round some atoms.", "The cut breaks 14.5 Ge–O (1.90 to 1.95 Å) and 7.3 Mo–O (2.01 Å) bonds per nm², for the two new faces together.", "The slab's atoms weren't shaken in DFT, so any distortion that orders the orbitals at the face may have been missed. In our tests with a U on six faces whose ions have a choice of orbitals, shaking lowered two surface energies, by 12 and 23%.", "The slab is bare and stoichiometric. A learned potential (PET-OMat) chose its cut and starting positions, from which r²SCAN relaxed it. A reconstruction may have been missed, and no other thickness was tried.", "The remaining notes are on the crystal's structure and ground state.", "Without a U, r²SCAN can turn an insulating oxide or halide with moments into a metal.", "r²SCAN can give a metal moments that are too large, or that the real one lacks, and can choose the wrong order."], "caution": "Some of these results are doubtful; see the notes after them.", "structure": {"cell": {"a": 6.395, "c": 6.098}, "sites": [["Ge", "4a", 0, 0, 0], ["Mo", "4a", 0, 0, 0.4977], ["O", "8b", 0, 0.3047, 0.016], ["O", "8b", 0, 0.3077, 0.4873]], "relaxed_in": "r²SCAN", "starting_structure": "a calculated one from the Alexandria database", "slab": {"atoms": 36, "thickness_A": 13.6, "surface_cell": {"a": 5.45, "b": 5.45, "gamma": 112.0}}}, "values": {"surface_energy_J_per_m2": 1.42, "work_function_eV": 5.43, "tensile_surface_stress_averaged_over_directions_N_per_m": -1.5, "outer_atoms_move_out_from_slab_middle_A": {"O": 0.27}, "moment_within_spheres_of_topmost_atoms_μB": {"Mo": 0.4}, "their_moment_within_spheres_in_the_crystal_μB": {"Mo": 1.09}}, "ground_state": {"method": "r²SCAN", "program": "dft", "energy_above_hull_meV_per_atom": 83, "magnetic_order": "ferromagnetic"}, "notes_on_the_results": {"notes": ["Relaxing moves O atoms by up to 1.8 Å, so the values are of a face that has rearranged, and may no longer end as it was cut.", "The slab has a gap of 0.19 eV, at whose middle the Fermi level is taken.", "In r²SCAN+U (U = 2.7 eV on Mo) the crystal has a gap of 0.42 eV. Here it's relaxed and cut without the U, which our slabs keep only for closed shells, or for magnets with a clear gap. The slab's d or f electrons may still have settled in other orbitals than the crystal's, which isn't checked directly.", "Another cut of this face gives 1.4 J/m²."]}, "run_times": {"this_property": ["The learned potential PET-OMat, first guess at the structure, which DFT may not use (12 atoms): 10 s on 4 vCPUs (AMD EPYC).", "The learned potential PET-OMat, screening and relaxations of candidate slabs, 3 runs (at most 96 atoms): from 86 s (1 face) to 5.8 min (13 faces) on 16 vCPUs (AMD EPYC), summing to 9.0 min.", "r²SCAN relaxation in a fixed cell, 4 runs (spin-polarised, cell with vacuum): from 96 s (36 atoms, 49 k-points, 9 steps) to 2.2 min (36 atoms, 49 k-points, 7 steps) on 16 vCPUs (AMD EPYC), summing to 7.8 min.", "r²SCAN single point, 7 runs (spin-polarised): from 51 s (12 atoms, 1,500 k-points) to 2.5 min (36 atoms, 100 k-points, cell with vacuum) on 16 vCPUs (AMD EPYC), summing to 12 min.", "r²SCAN single point with band energies (36 atoms, 100 k-points, bands at 38 k-points, spin-polarised, cell with vacuum): 2.9 min on 16 vCPUs (AMD EPYC).", "Together these used 8.4 vCPU-hours.", "These runs were for 4 cuts of its faces together."]}}